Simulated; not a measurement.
{"formula": "Ca3AlO", "space_group": "Pm-3m", "property": "surface energy and work function", "of": {"face": "(1 1 0)", "termination": "half a plane of Ca, with CaAlO at 1.70 Å beneath it as cut"}, "method": {"name": "r²SCAN on a slab", "program": "dft", "known_error": "In our r²SCAN tests on four faces of Fe and Ni, work functions were 0.25 to 1.0 eV too low, and Fe's mean surface energy matched measurement; other magnets' are untested."}, "notes": ["The slab was started in the crystal's magnetic order, and no other was tried at the face.", "The surface stress is rough: in our test on one face of a metal, it went from 0.8 to 1.9 N/m with the mesh and the thickness.", "The cut leaves half of one plane on each side, and a face that ends in a whole plane can have very different values.", "The cut breaks 18.3 Ca–Al (3.41 Å) and 6.1 Ca–O (2.41 Å) bonds per nm², for the two new faces together.", "The slab is bare and stoichiometric. A learned potential (PET-OMat) chose its cut and starting positions, from which r²SCAN relaxed it. A reconstruction may have been missed, and no other thickness was tried.", "The remaining notes are on the crystal's structure and ground state.", "r²SCAN can give a metal moments that are too large, or that the real one lacks, and can choose the wrong order."], "caution": "The crystal's structure or ground state is in some doubt; see the notes after the results.", "structure": {"cell": {"a": 4.822}, "sites": [["Ca", "3c", 0, 0.5, 0.5], ["Al", "1a", 0, 0, 0], ["O", "1b", 0.5, 0.5, 0.5]], "relaxed_in": "r²SCAN", "starting_structure": "a calculated one, made by putting other elements into a structure from the Materials Project or the Crystallography Open Database and relaxing it with the learned potential PET-OMat", "slab": {"atoms": 20, "thickness_A": 13.6, "surface_cell": {"a": 4.82, "b": 6.82, "gamma": 90.0}}}, "values": {"surface_energy_J_per_m2": 0.87, "work_function_eV": 2.45, "tensile_surface_stress_averaged_over_directions_N_per_m": 0.5, "outer_atoms_move_out_from_slab_middle_A": {"Ca": -0.33}}, "ground_state": {"method": "r²SCAN", "program": "dft", "energy_above_hull_meV_per_atom": 13, "magnetic_order": "ferromagnetic", "kind_of_order_is_decided_in_this_method": false}, "notes_on_the_results": {"notes": ["The remaining notes are on the crystal's structure and ground state.", "The magnetic order is undecided, since a rougher run with opposed spins, which are slight within the atomic spheres, ended near or below parallel spins and wasn't followed up."]}, "run_times": {"this_property": ["The learned potential PET-OMat, first guess at the structure, which DFT may not use (5 atoms): 9 s on 4 vCPUs (AMD EPYC).", "The learned potential PET-OMat, screening and relaxations of candidate slabs, 3 runs (at most 96 atoms): from 28 s (1 face) to 1.8 min (7 faces) on 16 vCPUs (AMD EPYC), summing to 2.8 min.", "r²SCAN relaxation in a fixed cell (15 atoms, 64 k-points, spin-polarised, cell with vacuum, 4 steps): 92 s on 4 vCPUs (Intel Xeon 6975P-C).", "r²SCAN relaxation in a fixed cell, 3 runs (spin-polarised, cell with vacuum): from 37 s (20 atoms, 36 k-points, 5 steps) to 2.3 min (40 atoms, 24 k-points, 4 steps) on 16 vCPUs (AMD EPYC), summing to 4.0 min.", "r²SCAN single point, 5 runs (spin-polarised): from 26 s (5 atoms, 1,536 k-points) to 6.2 min (20 atoms, 96 k-points, cell with vacuum) on 4 vCPUs (AMD EPYC), summing to 12 min.", "r²SCAN single point, 3 runs (spin-polarised): from 28 s (20 atoms, 64 k-points, cell with vacuum) to 2.1 min (40 atoms, 40 k-points, cell with vacuum) on 16 vCPUs, summing to 3.5 min.", "Together these used 3.6 vCPU-hours.", "These runs were for 4 cuts of its faces together."]}}